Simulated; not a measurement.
{"formula": "Ag2CuSbS4", "space_group": "I-42m", "property": "shifts of the vibrations at Γ with pressure", "method": {"name": "harmonic modes at Γ, from force constants by perturbation theory in r²SCAN, in cells with 2% less and more volume, with the shape and atoms relaxed", "program": "The DFT code, with our own scripts for the modes and their slopes", "known_error": "In our only test on a metal, Sb, the slope was nearly twice the measured one, while in 14 insulators without moments, half of 62 measured slopes, all under 10 cm⁻¹ per GPa, were met within 0.4."}, "notes": ["A Grüneisen parameter is −d ln ν/d ln V, and a slope is that times the frequency over the bulk modulus, both at zero pressure and 0 K.", "Under 50 cm⁻¹ neither a Grüneisen parameter nor a slope counts as a value, since a small error in the forces can change them much.", "In our tests, two codes' Grüneisen parameters differed by up to 0.15 for lines above 170 cm⁻¹, and mostly by up to 0.4 for those from 90 to 150, and none under 90 was compared. For a line near 90 cm⁻¹ that pressure softens fast, they were −5.9 and −4.4.", "In our tests on 20 non-magnetic metals in r²SCAN, 1.5 times the k-points along each axis changed the highest line's Grüneisen parameter by 3% or less in 18, and by 10 and 14% in the other two.", "The k-points can move a metal's low modes far: in our tests a denser mesh raised one by half in one metal, and made a large imaginary one real in another.", "The values leave out spin–orbit coupling.", "The remaining notes are on the crystal's structure and ground state.", "r²SCAN puts Cu's and Ag's filled d levels too high, so such a compound's gap is typically 0.6 to 1.1 eV too narrow, and can close."], "caution": "Some of these results are doubtful; see the notes after them.", "structure": {"cell": {"a": 5.452, "c": 12.05}, "sites": [["Ag", "4d", 0, 0.5, 0.25], ["Cu", "2a", 0, 0, 0], ["Sb", "2b", 0, 0, 0.5], ["S", "8i", 0.2422, 0.2422, 0.1125]], "relaxed_in": "r²SCAN", "starting_structure": "a calculated one from the Alexandria database"}, "values": {"highest_mode_slope_cm-1_per_GPa": 6.9, "highest_mode_gruneisen_parameter": 1.29, "least_gruneisen_parameter_of_modes_from_50_cm-1": -0.2, "modes": [{"frequency_cm-1": 42, "symmetry": "E", "allowed_in": "Raman and infrared", "gruneisen_parameter": null, "slope_cm-1_per_GPa": null, "kinetic_energy_and_motion": "Ag 57%, Cu 23%"}, {"frequency_cm-1": 51, "symmetry": "E", "allowed_in": "Raman and infrared", "gruneisen_parameter": -0.1, "slope_cm-1_per_GPa": -0.1, "kinetic_energy_and_motion": "Ag 76%, Sb 17%"}, {"frequency_cm-1": 55, "symmetry": "B1", "allowed_in": "Raman", "gruneisen_parameter": -0.2, "slope_cm-1_per_GPa": -0.2, "kinetic_energy_and_motion": "Ag 89%"}, {"frequency_cm-1": 90, "symmetry": "B2", "allowed_in": "Raman and infrared", "gruneisen_parameter": 0.2, "slope_cm-1_per_GPa": 0.3, "kinetic_energy_and_motion": "Cu 56%, Sb 32%"}, {"frequency_cm-1": 126, "symmetry": "E", "allowed_in": "Raman and infrared", "gruneisen_parameter": 1.8, "slope_cm-1_per_GPa": 3.7, "kinetic_energy_and_motion": "Cu 54%, Sb 21%"}, {"frequency_cm-1": 133, "symmetry": "B2", "allowed_in": "Raman and infrared", "gruneisen_parameter": 2.3, "slope_cm-1_per_GPa": 4.9, "kinetic_energy_and_motion": "Ag 55%, Sb 21%, Cu 17%"}, {"frequency_cm-1": 187, "symmetry": "E", "allowed_in": "Raman and infrared", "gruneisen_parameter": 1.54, "slope_cm-1_per_GPa": 4.7, "kinetic_energy_and_motion": "S 84%"}, {"frequency_cm-1": 222, "symmetry": "B2", "allowed_in": "Raman and infrared", "gruneisen_parameter": 2.93, "slope_cm-1_per_GPa": 10.6, "kinetic_energy_and_motion": "S 80%, Cu 15%; stretches Cu–S"}, {"frequency_cm-1": 223, "symmetry": "A2", "allowed_in": "neither Raman nor infrared", "gruneisen_parameter": 1.7, "slope_cm-1_per_GPa": 6.2, "kinetic_energy_and_motion": "S 100%"}, {"frequency_cm-1": 250, "symmetry": "E", "allowed_in": "Raman and infrared", "gruneisen_parameter": 2.33, "slope_cm-1_per_GPa": 9.5, "kinetic_energy_and_motion": "S 87%; stretches Cu–S"}, {"frequency_cm-1": 266, "symmetry": "B1", "allowed_in": "Raman", "gruneisen_parameter": 1.6, "slope_cm-1_per_GPa": 6.9, "kinetic_energy_and_motion": "S 89%"}, {"frequency_cm-1": 274, "symmetry": "A1", "allowed_in": "Raman", "gruneisen_parameter": 1.75, "slope_cm-1_per_GPa": 7.8, "kinetic_energy_and_motion": "S 100%; stretches Cu–S"}, {"frequency_cm-1": 299, "symmetry": "A1", "allowed_in": "Raman", "gruneisen_parameter": 1.31, "slope_cm-1_per_GPa": 6.4, "kinetic_energy_and_motion": "S 100%; stretches Sb–S"}, {"frequency_cm-1": 307, "symmetry": "E", "allowed_in": "Raman and infrared", "gruneisen_parameter": 1.28, "slope_cm-1_per_GPa": 6.4, "kinetic_energy_and_motion": "S 76%, Sb 24%; stretches Sb–S"}, {"frequency_cm-1": 327, "symmetry": "B2", "allowed_in": "Raman and infrared", "gruneisen_parameter": 1.29, "slope_cm-1_per_GPa": 6.9, "kinetic_energy_and_motion": "S 76%, Sb 23%; stretches Sb–S"}], "bulk_modulus_GPa": 61, "percent_change_of_axes_for_1_percent_of_volume": {"a": 0.41, "c": 0.19}}, "ground_state": {"method": "r²SCAN", "program": "dft", "energy_above_hull_meV_per_atom": 33, "magnetic_order": "none"}, "notes_on_the_results": {"notes": ["If it's really a metal, free electrons largely hide the infrared lines.", "A separate calculation of its harmonic spectrum, by frozen waves, found no imaginary mode at its own wavevectors."]}, "run_times": {"this_property": ["r²SCAN relaxation in a fixed cell, 5 runs (8 atoms, 512 k-points): from 7 s (1 step) to 18 s (3 steps) on 16 vCPUs (AMD EPYC), summing to 63 s.", "r²SCAN DFPT Γ-point phonons with their ground state, 3 runs (8 atoms, 512 k-points): 9.3 to 12 min each on 16 vCPUs (AMD EPYC), summing to 31 min.", "Together these used 8.4 vCPU-hours."]}}